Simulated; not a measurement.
{"formula": "Sc4AuAl12", "space_group": "Im-3m", "property": "optical response and colour of a metal", "method": {"name": "r²SCAN", "program": "dft", "known_error": "In our tests on 21 metals, its reflectance near 633 nm missed the measured one by 4 percentage points in the median, but by 19 to 28 in copper, TiN and AuAl₂, and in an earlier test by 38 in VN."}, "notes": ["The spectrum is that of independent particles, without local fields or spin–orbit coupling. The free electrons' damping isn't calculated, but taken as 0.1 eV. The transitions between bands are smeared by 0.1 eV, and their lifetimes, which would smooth peaks and dips, are left out.", "A reflectance is a flat surface's at normal incidence, and the colour is that of its mirror reflection in daylight. They and ε are means over polarisations. The film is free-standing and has that mean ε, and the sunlight is AM1.5G. The sphere is far smaller than the wavelength, and a value for a range is a mean over photon energy.", "The lowest plasmon is taken as the first energy at which ε₁ rises through zero with an ε₂ under 2, or under 5 if that zero is sharp. The strongest peak of energy loss can lie far higher. Over 8 eV ε₁ often grazes zero, so the plasmon can be many eV wide, and another zero could have counted. Its energy hasn't been tested against measurement."], "structure": {"cell": {"a": 8.418}, "sites": [["Sc", "8c", 0.25, 0.25, 0.25], ["Au", "2a", 0, 0, 0], ["Al", "12d", 0.25, 0, 0.5], ["Al", "12e", 0.2987, 0, 0]], "relaxed_in": "r²SCAN", "starting_structure": "a calculated one from the Alexandria database"}, "values": {"unscreened_plasma_energy_of_free_electrons_eV": 3.31, "lowest_plasmon_eV": 15.3, "interband_onset_eV": null, "reflectance_percent": {"450 nm": 55, "550 nm": 65, "633 nm": 65, "650 nm": 64}, "permittivity_at_633_nm": {"ε1": -5.4, "ε2": 34}, "interband_ε2": {"0.5 eV": 87, "0.75 eV": 45, "1 eV": 39, "1.25 eV": 37, "1.5 eV": 35, "2 eV": 33, "3 eV": 17, "5 eV": 10}, "plasmonic_quality_−ε1/ε2_at_633_nm": 0.16, "colour_CIELAB": {"L*": 84, "a*": -1, "b*": 8, "C*": 8}, "sunlight_absorbed_by_an_opaque_piece_percent": 37, "daylight_through_a_10_nm_film_percent": 17, "absorption_of_a_small_sphere_in_water_um2_per_um3": {"400 to 700 nm": 13, "700 to 1350 nm": 3.9}, "mean_interband_ε2_from_800_to_2500_nm": 43}, "ground_state": {"method": "r²SCAN", "program": "dft", "energy_above_hull_meV_per_atom": 64, "magnetic_order": "none"}, "notes_on_the_results": {"notes": ["The mean ε₁ first rises through zero at 1.04 eV, but with an ε₂ of 39 that is too damped to count as a plasmon. The lowest zero that is sharp, or has little loss, is the plasmon at 15.30 eV.", "The mean ε₂ of the transitions between bands is already over 1 at 0.3 eV, the lowest energy that is looked at, so no onset is given. A clear window, in which it stays under 1 just above the plasmon, is looked for only where the plasmon lies under 5 eV.", "The absorption of a small sphere of it in water has no strong, clear peak between 0.5 and 5 eV, but rises to 46 μm² per μm³ by 5 eV. The sphere's plasmon needs ε₁ near −3.5 and a small ε₂."]}, "run_times": {"this_property": ["r²SCAN single point with independent-particle optics (17 atoms, 6×6×6 k-mesh, 159 bands, k·p interpolation between the k-points): 64 s on 4 vCPUs (AMD EPYC)."]}}